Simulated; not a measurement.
{"formula": "Ba3Sc4O9", "space_group": "R-3m", "property": "surface energy and band edges", "of": {"face": "(0 0 0 1)", "termination": "Sc, with 3 O at 1.13 Å beneath it as cut"}, "method": {"name": "r²SCAN on a slab, with HSE06 for the band edges that are marked so", "program": "dft", "known_error": "In our tests on ten faces, ionisation energies were on average 0.4 eV off in HSE06 and 0.8 in r²SCAN, and up to 1.1 and 1.7 too low (MgO), and seven faces' affinities 0.3 and 0.4 eV off on average, and up to 0.9 and 1.2; the surface energy is untested."}, "notes": ["The band edges are the crystal's own, and leave out the face's states in the gap.", "The cut breaks 20.7 Sc–O (2.25 Å) bonds per nm², for the two new faces together.", "The slab is bare and stoichiometric. A learned potential (PET-OMat) chose its cut and starting positions, from which r²SCAN relaxed it, with its middle held. A reconstruction may have been missed.", "The remaining notes are on the crystal's structure and ground state.", "The gap in r²SCAN is typically 20 to 30% too narrow, by our tests."], "caution": "Some of these results are doubtful; see the notes after them.", "structure": {"cell": {"a": 5.789, "c": 23.816}, "sites": [["Ba", "3a", 0, 0, 0], ["Ba", "6c", 0, 0, 0.4211], ["Sc", "6c", 0, 0, 0.1577], ["Sc", "6c", 0, 0, 0.2821], ["O", "9e", 0.5, 0, 0], ["O", "18h", 0.1614, 0.8386, 0.7769]], "relaxed_in": "r²SCAN", "starting_structure": "a calculated one, made by putting other elements into a structure from the Materials Project or the Crystallography Open Database and relaxing it with the learned potential PET-OMat", "slab": {"atoms": 48, "thickness_A": 23.8, "surface_cell": {"a": 5.79, "b": 5.79, "gamma": 120.0}}}, "values": {"surface_energy_J_per_m2": 1.59, "ionisation_energy_eV": 2.3, "electron_affinity_eV": -1.68, "ionisation_energy_hse06_eV": 2.79, "electron_affinity_hse06_eV": -2.16, "gap_at_face_eV": 1.53, "empty_surface_states_below_conduction_bottom_eV": 2.45, "tensile_surface_stress_averaged_over_directions_N_per_m": -2.7, "outer_atoms_move_out_from_slab_middle_A": {"Sc": -0.39}}, "ground_state": {"method": "r²SCAN", "program": "dft", "energy_above_hull_meV_per_atom": 0, "magnetic_order": "none"}, "notes_on_the_results": {"notes": ["The lowest of the face's empty states lies only 0.77 eV under the vacuum level, and so may reach well outside the face."]}, "run_times": {"this_property": ["The learned potential PET-OMat, first guess at the structure, which DFT may not use (16 atoms): 8 s on 4 vCPUs (AMD EPYC).", "The learned potential PET-OMat, screening and relaxations of candidate slabs, 4 runs: from 84 s (at most 128 atoms, 1 face) to 14 min (at most 128 atoms, 14 faces) on 16 vCPUs (AMD EPYC), summing to 22 min.", "r²SCAN single point, 13 runs (cell with vacuum): from 10 s (48 atoms, 16 k-points) to 2.6 min (160 atoms, 8 k-points) on 16 vCPUs (AMD EPYC), summing to 13 min.", "r²SCAN single point, 7 runs: from 9 s (16 atoms, 4×4×4 k-mesh) to 38 s (48 atoms, 6 k-points, cell with vacuum) on 4 vCPUs (AMD EPYC), summing to 2.4 min.", "r²SCAN relaxation in a fixed cell, 10 runs (cell with vacuum): from 12 s (32 atoms, 9 k-points, 7 steps) to 91 s (144 atoms, 3 k-points, 9 steps) on 16 vCPUs (AMD EPYC), summing to 8.3 min.", "r²SCAN single point with band energies, 5 runs (cell with vacuum): from 21 s (48 atoms, 16 k-points, bands at 12 k-points) to 4.5 min (160 atoms, 8 k-points, bands at 18 k-points) on 16 vCPUs (AMD EPYC), summing to 13 min.", "r²SCAN single point with band energies, 2 runs (16 atoms, bands at 1 k-point): 6 s (25 k-points) and 7 s (36 k-points) on 4 vCPUs (AMD EPYC).", "HSE06 single point with band energies (16 atoms, 25 k-points, bands at 4 k-points): 15 s on 16 vCPUs (AMD EPYC).", "HSE06 single point, 2 runs (cell with vacuum): 1.8 min (32 atoms, 9 k-points) and 11 min (48 atoms, 6 k-points) on 16 vCPUs (AMD EPYC).", "HSE06 single point, 3 runs (96 atoms, 3 k-points, cell with vacuum): 68 to 82 min each on 32 vCPUs (AMD EPYC), summing to 3.6 h.", "Together these used 135 vCPU-hours.", "These runs were for 5 cuts of its faces together."]}}